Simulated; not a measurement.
{"formula": "MgHg2S3", "space_group": "Cmc2_1", "property": "lattice thermal conductivity", "of": {"temperature_K": 600}, "method": {"name": "the phonons' Boltzmann equation with three-phonon, four-phonon and isotope scattering, and wave-like tunnelling between branches, on forces from r²SCAN+rVV10", "program": "The DFT code, phono3py 4.13 and FourPhonon 1.3, with our own scripts for the force constants", "known_error": "In our tests near 300 K, some in PBEsol, crystals that were too anharmonic for this method or had imaginary modes came out at 0.3 to 4 times the measured value."}, "notes": ["Mg and Hg are ordered here on sites with like surroundings, over which a real sample may mix them at random. The conductivity is the ordered model's. Scattering by disorder is left out, so the disordered alloy's may be several times lower, above all where it mixes unlike masses.", "Wavevectors q are in the reciprocal axes of the conventional cell.", "The values leave out spin–orbit coupling.", "The remaining notes are on the crystal's structure and ground state.", "Without spin–orbit coupling, a narrow gap in r²SCAN+rVV10 of a compound of Sb, Te, Hg or Tl can be too wide as well as too narrow."], "caution": "Some of these results are doubtful; see the notes after them.", "values": {"conductivity_W_per_m_K": null}, "structure": {"cell": {"a": 12.297, "b": 7.113, "c": 6.719}, "sites": [["Mg", "4a", 0, 0.1656, 0], ["Hg", "8b", 0.1652, 0.3282, 0.4989], ["S", "4a", 0, 0.1514, 0.3625], ["S", "8b", 0.1608, 0.3306, 0.8799]], "relaxed_in": "r²SCAN+rVV10", "starting_structure": "a calculated one from the Alexandria database"}, "ground_state": {"method": "r²SCAN+rVV10", "program": "dft", "energy_above_hull_meV_per_atom": 53, "magnetic_order": "none"}, "notes_on_the_results": {"notes": ["The conductivity isn't settled, since in displacements as large as thermal motion's at 600 K the cubic forces are 38.1% of the harmonic ones, and we trust force constants of the lattice at rest only up to 30%. The fitted force constants give no imaginary phonon.", "Its phonons' widths are on average 15.2% of their frequencies, counting none as over 100%, where we trust this perturbation theory only up to 8%. Without four-phonon scattering, whose calculated rates are unsure once they are so high, the mean width would be 7.1%. The solution itself came to 0.39 W/(m K), as a mean over directions. That and the figures below may be far off, and count as no values. In our tests, crystals that were too anharmonic mostly came out at 0.4 to 0.9 times their measured conductivities, but CuI at 4 times. The force constants were fitted to the forces in 118 randomly displaced supercells, with Born charges found by perturbation theory with r²SCAN.", "By direction, the solution came to 0.33 W/(m K) along a, 0.35 along b and 0.47 along c.", "The heat capacity is 1.65 MJ/(m³ K). In displacements as large as classical thermal motion's, the cubic forces are 38% of the harmonic ones. The strongest bonds set that figure, which says little of a loosely held atom. Over all the modes, most of which carry little heat, the phonons' widths are on average 15.2% of their frequencies, and would be 7.1% without four-phonon scattering. Four-phonon collisions make 53% of the scattering of those that carry the heat.", "Half of the heat is carried by phonons below 20 cm⁻¹, and nine tenths below 144, in a spectrum that reaches 378 and whose widest gap runs from 295 to 332. Half is carried by free paths of over 5.4 nm, in modes that hold 0.40% of the heat capacity. Half is carried by phonons that are faster than 1.3 km/s, and half by those that live longer than 3.0 ps. These medians follow whichever modes still carry the heat, so more scattering can raise them.", "By frequency, in steps of 25 cm⁻¹ from zero, the shares of the heat are 57, 13, 9, 1, 9, 3, 2, 1, 0 and 2%, with 4% above 250. By branch, counted from the lowest at each wavevector, the first 6 carry 26, 27, 4, 3, 1 and 1%, and the other 30 together 37%.", "These are the 8 modes with the largest shares of the heat on this mesh of 810 wavevectors, each with its number of equivalent wavevectors, its frequency, speed and lifetime, and their joint share: branch 2 at q = (0, 1/9, 1/9), ×4, 13 cm⁻¹, 2.3 km/s, 16 ps, 5.5%; branch 1 at q = (1/5, 1/9, 1/9), ×8, 12 cm⁻¹, 1.9 km/s, 11 ps, 4.3%; branch 2 at q = (0, 1/9, 0), ×2, 8 cm⁻¹, 1.6 km/s, 39 ps, 3.2%; branch 1 at q = (0, 0, 1/9), ×2, 7 cm⁻¹, 1.2 km/s, 51 ps, 2.9%; branch 2 at q = (0, 0, 1/9), ×2, 8 cm⁻¹, 1.4 km/s, 39 ps, 2.8%; branch 2 at q = (1/5, 0, 0), ×2, 8 cm⁻¹, 1.5 km/s, 35 ps, 2.7%; branch 1 at q = (1/5, 0, 1/9), ×4, 11 cm⁻¹, 1.4 km/s, 23 ps, 2.7%; branch 2 at q = (1/5, 1/9, 0), ×4, 12 cm⁻¹, 1.4 km/s, 23 ps, 2.5%. The modes nearest Γ also stand for the longer waves that the mesh misses, so their shares, and those of the lowest frequencies, depend on the mesh. The four-phonon rates are sampled at random, so the lifetime and share of a mode that is scattered mostly that way can be far off.", "It would be 92% higher without four-phonon scattering, the same with one isotope of each element, and the same by relaxation times, which treat every collision as resisting the flow. Tunnelling between modes gives 53% of it, or 0.20 W/(m K), which is left out of the shares of the heat above. Our own correction for the longest sound waves, which phono3py's mesh samples poorly, gives 7% of the conductivity. In grains of 100 nm, whose walls scatter every phonon, it is 0.36 W/(m K), or 92% as much. Of the heat in those grains, tunnelling aside, half is carried below 25 cm⁻¹ and nine tenths below 157, and the lowest three branches carry 50%. With the bulk crystal's tunnelling, the conductivity within such a grain is 0.32 W/(m K) along a, 0.33 along b and 0.43 along c. Tunnelling isn't calculated again for the mean values without four-phonon scattering, with one isotope of each element and in grains, but is held at 0.20 W/(m K).", "By the fitted force constants, the lowest optical mode at Γ is 24 cm⁻¹, moving the atoms mostly along a, with 91% of its kinetic energy on Hg; and the lowest mode of the waves that double the cell, at q = (0, 0, 1/2), is 18 cm⁻¹, with 92% of its kinetic energy on Hg. Under 40 cm⁻¹ the fit can be off by tens of cm⁻¹, and can hide a weak instability.", "At 600 K its phonons are strongly damped. Heat then also shifts their frequencies, which is left out, and can change the value by a third or more.", "A separate calculation of its harmonic spectrum, by frozen waves, found no imaginary mode at its own wavevectors."]}, "run_times": {"this_property": ["Drawing of randomly displaced supercells: 2 s on 4 vCPUs (AMD EPYC).", "r²SCAN+rVV10 single point, 122 runs: from 8 s (36 atoms, 2×2×2 k-mesh) to 42 s (60 atoms, 16 k-points) on 16 vCPUs (AMD EPYC), summing to 34 min.", "r²SCAN DFPT permittivity and Born charges with their ground state (12 atoms, 96 k-points, 384-point k-mesh for the density and further k-points of its own for the field's response): 2.3 min on 16 vCPUs (AMD EPYC).", "phono3py and FourPhonon, phonon Boltzmann transport with three-phonon scattering and randomly sampled four-phonon processes, after a fit of force constants to given forces (12 atoms, 810 three-phonon q-points): 3.8 min on 16 vCPUs (Intel Xeon).", "Together these used 11 vCPU-hours."]}}